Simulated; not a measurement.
{"formula": "K2CeHfS4", "space_group": "P2/m", "property": "relaxed structure and formation energy", "method": {"name": "r²SCAN+rVV10", "program": "dft"}, "notes": ["A learned potential took the relaxation's first steps, and DFT finished it. No distortion of lower symmetry was looked for, except any that an order of spins or orbitals brings, so the crystal may be unstable against one.", "The values with spin–orbit coupling rest on a further run, with no atom moved and the spins started along c. All the others leave it out.", "The hull is built from a list of measured and predicted phases of these elements, in the same method. Most of those were relaxed by a learned potential and then loosely by DFT, which in a few left the potential's cell as it was.", "In our tests the cohesive energies of 22 transition metals missed by 0.4 eV per atom on average, and a compound carries its elements' errors in proportion.", "The states at the Fermi level are averaged over about 0.1 eV.", "A label such as K1 counts that element's sites, in the structure's order.", "The formation energy is relative to bcc K, fcc Ce, hcp Hf and orthorhombic S₈.", "Our list of phases has no other structure of this formula, so none was compared.", "r²SCAN leaves the 4f electron of trivalent Ce at the Fermi level, which can make an insulator a metal. A partly filled 4f shell has several states in r²SCAN, and a calculation can end in one that is up to 0.1 eV per atom above the lowest.", "r²SCAN+rVV10 can give a metal moments that are too large, or that the real one lacks, and can choose the wrong order.", "The moment on Ce is the spin alone, without the orbital moment, which opposes the spin and is usually larger."], "caution": "Some of these results are doubtful; see the notes after them.", "structure": {"cell": {"a": 6.908, "b": 3.909, "c": 7.629, "beta": 106.79}, "sites": [["K", "1a", 0, 0, 0], ["K", "1e", 0.5, 0.5, 0], ["Ce", "1f", 0, 0.5, 0.5], ["Hf", "1g", 0.5, 0, 0.5], ["S", "2m", 0.2638, 0, 0.7099], ["S", "2n", 0.2891, 0.5, 0.3013]], "relaxed_in": "r²SCAN+rVV10", "before_relaxation": {"source": "a calculated one from the Alexandria database", "space_group": "P2/m", "cell": {"a": 6.876, "b": 3.931, "c": 7.747, "beta": 106.75}, "sites": [["K", "1a", 0, 0, 0], ["K", "1e", 0.5, 0.5, 0], ["Ce", "1f", 0, 0.5, 0.5], ["Hf", "1g", 0.5, 0, 0.5], ["S", "2m", 0.2594, 0, 0.7064], ["S", "2n", 0.2885, 0.5, 0.3035]]}}, "values": {"formation_energy_eV_per_atom": -1.877, "energy_above_hull_meV_per_atom": 63, "cohesive_energy_eV_per_atom": 5.03, "band_gap_eV": 0.0, "states_at_fermi_level_per_eV_per_atom": 0.38, "unenhanced_sommerfeld_coefficient_mJ_per_K2_per_mol_of_atoms": 0.91, "density_g_per_cm3": 4.42, "volume_Å3_per_atom": 24.66, "magnetic_order": "antiferromagnetic", "kind_of_order_is_decided_in_this_method": false, "net_moment_μB_per_formula_unit": 0.0, "formation_energy_with_spin_orbit_eV_per_atom": -1.874, "band_gap_with_spin_orbit_eV": 0.0, "states_at_fermi_level_with_spin_orbit_per_eV_per_atom": 0.39, "dimensions_of_bonding": 3, "is_polar": false, "nearest_neighbours_Å": {"Hf–S": 2.6, "Ce–S": 2.83, "K–S": 3.05}, "neighbours": {"K1": "6 S (4 at 3.23 and 2 at 3.25 Å) [KS₆ octahedron, angles 74 to 106°]", "K2": "6 S (4 at 3.05 and 2 at 3.06 Å) [KS₆ octahedron, angles 74 to 106°]", "Ce": "6 S at 2.83 Å [CeS₆ octahedron, angles 82 to 98°]", "Hf": "6 S (2 at 2.60 and 4 at 2.64 Å) [HfS₆ octahedron, angles 84 to 96°]", "S1": "1 Hf at 2.60 Å, 2 Ce at 2.83 Å and 3 K (2 at 3.05 and 1 at 3.25 Å)", "S2": "2 Hf at 2.64 Å, 1 Ce at 2.83 Å and 3 K (1 at 3.06 and 2 at 3.23 Å)"}, "shortest_distances_of_other_pairs_Å": {"K–K": 3.91, "Ce–Ce": 3.91, "Hf–Hf": 3.91, "Ce–Hf": 3.97}, "lowest_mixture_of_other_formulas": [{"formula": "KCeS2", "space_group": "R-3m", "share_of_atoms": 0.5, "formation_energy_eV_per_atom": -2.144, "structure_is_from": "the Materials Project"}, {"formula": "K2HfS3", "space_group": "P6_3/mcm", "share_of_atoms": 0.375, "formation_energy_eV_per_atom": -1.735, "structure_is_by_analogy": true}, {"formula": "HfS", "space_group": "P-6m2", "share_of_atoms": 0.125, "formation_energy_eV_per_atom": -1.741, "structure_is_from": "the Materials Project"}], "energy_above_that_mixture_meV_per_atom": 63}, "notes_on_the_results": {"notes": ["Through its 6 S, Ce shares edges with 2 Ce and 4 Hf. Through its 6 S, Hf shares edges with 4 Ce and 2 Hf. That count leaves out K.", "The magnetic order is undecided, since the states that were compared may fill their orbitals differently."], "on_the_method": {"known_error": "On compounds with a large volume per atom in our tests, it missed measured formation enthalpies by 0.06 eV per atom and volumes by 1.7% on average. Its competing phases and elements may have used any of our builds. Put on one zero, their energies agreed within 0.13 meV per atom in nine of ten, but about one magnetic run in fifty ended in another state."}}, "run_times": {"relaxation_and_ground_state": ["The learned potential PET-MAD, first guess at the structure, which DFT may not use (8 atoms): 8 s on 4 vCPUs (AMD EPYC).", "r²SCAN+rVV10 single point (8 atoms, 50 k-points, spin-polarised): 8.2 min on 4 vCPUs (Intel Xeon).", "r²SCAN+rVV10 single point, 13 runs (spin-polarised): from 38 s (16 atoms, 120 k-points, light settings) to 3.2 min (8 atoms, 240 k-points, light settings) on 16 vCPUs, summing to 21 min.", "r²SCAN+rVV10 relaxation (8 atoms, 200 k-points, spin-polarised, 6 steps): 3.3 min on 16 vCPUs (Intel Xeon).", "r²SCAN+rVV10 relaxation (16 atoms, 100 k-points, spin-polarised, 5 steps): 15 min on 32 vCPUs (Intel Xeon).", "r²SCAN+rVV10 single point (8 atoms, 240 k-points, light settings): 19 s on 4 vCPUs (Intel Xeon).", "r²SCAN+rVV10 relaxation, with its SCF unconverged (16 atoms, 100 k-points, spin-polarised): 3.9 min on 16 vCPUs (Intel Xeon).", "r²SCAN+rVV10 single point with band energies (16 atoms, 240 k-points, bands at 182 k-points, spin-polarised): 3.0 min on 16 vCPUs (Intel Xeon).", "r²SCAN+rVV10 single point with density of states (16 atoms, 48 k-points, 384-point k-mesh for the density of states, spin-polarised): 77 s on 16 vCPUs (Intel Xeon).", "r²SCAN+rVV10+SOC single point with density of states (16 atoms, 48 k-points, 384-point k-mesh for the density of states): 19 min on 16 vCPUs (Intel Xeon).", "Together these used 22 vCPU-hours."]}}